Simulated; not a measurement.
{"property": "capture of carriers at a defect's level", "host": "wurtzite GaN", "formula": "GaN", "space_group": "P6_3mc", "defect": "As on a site of N next to an interstitial F", "symbol": "As_N–F_i", "level": "(+2/+1)", "method": "Every value is calculated by DFT, and not measured, in our plane-wave PAW DFT code. Each is under its method's name: the screened hybrid HSE06; DD-r²SCAN, which is r²SCAN with a share of 1/ε∞ = 0.184 of unscreened exact exchange; the middle-range hybrid HISS; or plain r²SCAN, whose gap is too narrow. The cell has 156 sites, on r²SCAN's lattice, with one mean-value k-point and smooth cutoffs centred on 510 eV (HSE06 and HISS) and 570 eV (DD-r²SCAN and r²SCAN). Each charge's start came from a search of many sites, shapes and spins in r²SCAN and HSE06, on an earlier build. HSE06 relaxed those starts. To find two states that a downhill path joins, one charge's structure is then given the other charge and relaxed. Each method relaxed both states at those spins, and followed each along the line through the minima, with closed shells kept unpolarised. Lower electronic states were searched for at both minima's structures, and not at the other points. The points take a looser SCF tolerance than the default, which moved a test's energy by under 0.2 meV. Where the carrier leaves its orbital on the defect, the difference of the two curves is extended as a straight line. Levels have Kumagai and Oba's correction (Phys. Rev. B 89, 195205), and count from that method's own band edges. The ions beyond the cell are added, as a second vibration that a point charge displaces, to the relaxation energies, Huang–Rhys factors, light, barriers and cross-sections. Cross-sections follow Alkauskas, Yan and Van de Walle (Phys. Rev. B 90, 075202), on each method's anharmonic curves. All take HSE06's electron–phonon coupling with the bands within 26 meV of the edge, uncorrected for the cell's charge, and a point charge's Sommerfeld factor at HSE06's harmonic mean mass. That analysis is by our own code. There is no spin–orbit coupling, dispersion term, vibrational entropy or narrowing of the gap by vibrations.", "lab_check": {"result": "This kind missed most of the marks that were set before it was compared with measurements. Only its levels passed. The figures are HSE06's, mostly for Si, Ge and GaN, and no gate oxide or silicon nitride was checked.", "levels": "Passed in HSE06 and DD-r²SCAN, and missed in the other two. 55 of 57 were found, and missed by 0.13 eV on average (10% of the gap), and by up to 0.67. DD-r²SCAN's missed by 0.13, HISS's by 0.18 and r²SCAN's by 0.28. Differences within a host missed by 0.14 eV, which is 90% of their mean size, though those over 0.2 eV had the right sign in 93% of pairs. The only three in oxides (Ga₂O₃ and ZnO) were all about 0.4 eV too shallow (34 to 71% of their depth). HSE06's gaps of GaN and AlN are 8% too narrow, and the other hybrids' 5 to 16% too wide. Oxides' gaps may be further off.", "relaxation_energies": "Missed. 20 were too large by 0.17 eV on average (53% of the measured mean), as an offset and not a factor, and the other hybrids' were larger still. In GaN about 0.07 eV of that comes from how the measured ones are defined. Changes within a host were good to 28%, and those over 0.1 eV had the right sign in 96% of pairs. Ten phonon energies were 37% too low, largely as they leave out the ions beyond the cell.", "light": "Missed. All 16 energies were too low, by 0.45 eV on average (17%; DD-r²SCAN's missed by 12% and HISS's by 11%) and by up to 1.3 in ZnO, though changes over 0.2 eV within a host all had the right sign. Ten widths in GaN were within 11% on average, but their order was unreliable.", "cross_sections": "Missed badly. 30 of 44 got a value. The 16 that release under three times their relaxation energy were off by a median factor of 10, and by up to 10⁵. The other 14 were off by a median factor of about 6,000, and by up to 10¹⁰ or more, nearly all too low, as were all 7 at attractive centres.", "barriers": "Missed. The cross-sections' own had a value for only 11, which missed by 0.02 eV on average, or as much as their size. Of the 16 classical barriers on the curves, 8 were under 0.1 eV, and the rest were 0.12 to 2.3 eV. So a high barrier or a small cross-section here doesn't show that the real capture is slow."}, "known_error": "A random sample, of 69 levels of 25 defects, was repeated in HSE06 in a cell about twice as large, at one k-point. In gaps over 2 eV the levels moved by 0.3% of the gap on average, the relaxation energies by 1.5% of their mean and the barriers by 5% of theirs. In narrower gaps those were 1.3%, 7% and 27%, the last mostly in a few cases. Cross-sections typically moved under twofold, but at worst by over 10⁵ (in Ge). By the later, fuller set of those repeats, about one in nine distances between the minima, and one in seven Huang–Rhys factors, moved by 10% or more. Searching 26 crossings in all coordinates changed their barriers by about 20% of their mean, and lowered 5 by over 0.1 eV. In a small cell, VASP's HSE06 repeated 172 sums of the two relaxation energies to 0.3% of their mean in the wider gaps, and to 0.5% in the narrower. In one more it ended in another electronic state, and was 55% higher. A barrier that rests on an extended curve is rough. Searching 61 defects again, with three times the random moves, found a lower state at 7 of their 183 stable charges (4%).", "definitions": "Q is the mass-weighted distance along the straight line from the higher charge's minimum (x = 0) to the lower's (x = 1). A charge's relaxation energy is its energy at the other's structure above its own minimum. Its phonon energy is from the cell's curvature along Q about that minimum, and its Huang–Rhys factor counts the phonons in its relaxation. A barrier on the curves is the least classical energy at which the two states meet, with the carrier at its band's edge. Tunnelling or a crossing off the line can make a real activation energy far lower, and a repulsive centre's field adds to it. Marcus's is (released − λ)²/4λ, for the mean relaxation energy λ, where the two are within twofold. A capture is inverted if it releases more than the final charge's relaxation energy. Light's energies are vertical ones, between the level and that band's edge. They're given where they lie in the gap and both charges keep the carrier on the defect, and don't show that it glows. A width is at half height, for a Gaussian. It takes one vibration along the line for all those in the cell, and so is narrower than they would give wherever soft and stiff ones both take part. A cross-section is for direct capture by many phonons alone, into one final structure, and is the coefficient over √(3kT/m), with the density-of-states mass. It leaves out capture through excited or hydrogen-like states, other vibrations, Auger capture and light, so a real one can be far larger. The carrier is taken to be in its band, though many oxides trap holes by themselves. A host's atom between the sites, with an empty site beside it, has sometimes just swung aside by about 1 Å, with its bonds whole. A small v is a vacancy.", "notes_with_values_in_HSE06_unless_they_name_another_method": ["Some of these results are doubtful; see the notes after them."], "band_gap_eV": {"HSE06": 3.21, "DD-r²SCAN": 3.69, "HISS": 4.06, "r²SCAN": 2.36}, "level_above_valence_band_eV": {"HSE06": 0.73, "DD-r²SCAN": 0.93, "HISS": 1.03, "r²SCAN": 0.23}, "distance_between_the_minima_u½Å": {"HSE06": 8.59, "DD-r²SCAN": 8.99, "HISS": 9.15, "r²SCAN": 8.6}, "longest_move_of_an_atom_Å": {"HSE06": 0.72, "DD-r²SCAN": 0.76, "HISS": 0.78, "r²SCAN": 0.72}, "part_of_each_relaxation_energy_from_ions_beyond_the_cell_eV": 0.14, "states": [{"charge": 2, "net_spin_μB": 1, "structure_in_HSE06": "One As lies between the sites, with 1 N at 1.89 Å, 5 Ga at 2.20 to 2.70 Å and 1 F at 2.29 Å. One F lies 0.90 Å from a 4-fold site of N, with 2 Ga at 1.88 to 2.18 Å and 1 As at 2.29 Å. Those two atoms are 2.29 Å apart. Of the host's other atoms, these have drawn apart: Ga–N from 1.95 to 2.80 Å.", "relaxation_is_a_rough_one_from_an_extended_curve_in": "r²SCAN", "relaxation_energy_eV": {"HSE06": 0.96, "DD-r²SCAN": 1.0, "HISS": 1.15, "r²SCAN": 0.82}, "phonon_energy_meV": {"HSE06": 21, "DD-r²SCAN": 22, "HISS": 24, "r²SCAN": 20}, "Huang_Rhys_factor": {"HSE06": 40.0, "DD-r²SCAN": 40.0, "HISS": 44.0, "r²SCAN": 34.0}}, {"charge": 1, "net_spin_μB": 0, "structure_in_HSE06": "One As lies 0.78 Å from a 4-fold site of N, with 1 F at 1.88 Å, 3 Ga at 2.21 to 2.34 Å and 1 N at 2.47 Å. One F lies between the sites, with 1 Ga at 1.87 Å, 1 As at 1.88 Å and 1 N at 2.29 Å. Those two atoms are 1.88 Å apart.", "relaxation_energy_eV": {"HSE06": 1.08, "DD-r²SCAN": 1.13, "HISS": 1.21, "r²SCAN": 0.99}, "phonon_energy_meV": {"HSE06": 20, "DD-r²SCAN": 20, "HISS": 21, "r²SCAN": 19}, "Huang_Rhys_factor": {"HSE06": 49.0, "DD-r²SCAN": 50.0, "HISS": 52.0, "r²SCAN": 46.0}}], "electron_capture": {"reaction": "As_N–F_i(+2) + e⁻ → As_N–F_i(+1)", "centre": "attractive", "energy_released_eV": {"HSE06": 2.48, "DD-r²SCAN": 2.76, "HISS": 3.03, "r²SCAN": 2.14}, "Marcus's_barrier_eV": {"HSE06": 0.53, "DD-r²SCAN": 0.68, "HISS": 0.72, "r²SCAN": 0.42}, "emitted_light_eV": {"HSE06": 1.41, "DD-r²SCAN": 1.63, "HISS": 1.81, "r²SCAN": 1.14}, "its_width_at_0_K_eV": {"HSE06": 0.34, "DD-r²SCAN": 0.34, "HISS": 0.35, "r²SCAN": 0.33}, "doubts_on_the_cross_section": "With the coupling at As_N–F_i(+2) instead, HSE06 gives 1.6e-24 cm². An attractive centre often captures much faster through its hydrogen-like states.", "direct_multiphonon_cross_section_at_300_K_cm²": {"HSE06": 2e-23, "DD-r²SCAN": "under 1e-24", "HISS": "under 1e-24", "r²SCAN": 3.9e-21}, "in_HSE06": {"coupling_eV_per_u½Å": 0.0021, "coupling_taken_at": "As_N–F_i(+1)", "Sommerfeld_factor_at_300_K": 15.0, "coefficient_at_300_K_cm³_per_s": 5.3e-16, "cross_section_cm²": {"150 K": 4.8e-24, "450 K": 1.2e-22}, "its_activation_energy_near_300_K_eV": 0.09}}, "hole_capture": {"reaction": "As_N–F_i(+1) + h⁺ → As_N–F_i(+2)", "centre": "repulsive", "energy_released_eV": {"HSE06": 0.73, "DD-r²SCAN": 0.93, "HISS": 1.03, "r²SCAN": 0.23}, "barrier_on_the_curves_eV": {"HSE06": 0.06, "DD-r²SCAN": 0.01, "HISS": 0.02}, "Marcus's_barrier_eV": {"HSE06": 0.02, "DD-r²SCAN": 0.0, "HISS": 0.0, "r²SCAN": 0.13}, "absorbed_light_that_frees_the_carrier_eV": {"HSE06": 1.81, "DD-r²SCAN": 2.06, "HISS": 2.24, "r²SCAN": 1.22}, "doubts_on_the_cross_section": "With the coupling at As_N–F_i(+1) instead, HSE06 gives 1.9e-18 cm².", "direct_multiphonon_cross_section_at_300_K_cm²": {"HSE06": 5.7e-17, "DD-r²SCAN": 3.3e-16, "HISS": 2.8e-16, "r²SCAN": 6.2e-21}, "its_range_among_the_hybrids_in_decades": 0.8, "in_HSE06": {"coupling_eV_per_u½Å": 0.012, "coupling_taken_at": "As_N–F_i(+2)", "Sommerfeld_factor_at_300_K": 0.0056, "coefficient_at_300_K_cm³_per_s": 5.8e-10, "cross_section_cm²": {"150 K": 6.6e-18, "450 K": 1.5e-16}, "its_activation_energy_near_300_K_eV": 0.07}}, "agreement_between_methods": {"the_level_lies": {"in the gap's lower half": "HSE06, DD-r²SCAN, HISS and r²SCAN"}, "the_lower_barrier_on_the_curves_is": {"the hole's": "HSE06, DD-r²SCAN, HISS and r²SCAN"}, "the_electron's_capture_is": {"inverted": "HSE06, DD-r²SCAN, HISS and r²SCAN"}, "the_hole's_capture_is": {"not inverted": "HSE06, DD-r²SCAN, HISS and r²SCAN"}, "range_of_λ_among_the_hybrids_as_percent_of_its_mean": 15}, "atoms_in_HSE06": {"orbital_that_takes_the_carrier": "By Löwdin's projections at x = 0.43 and one k-point, which can make like atoms differ, it has 43% on As1 (mostly p), 13% on N3 (mostly p), 9% on N4 (mostly p) and 6% on Ga2 (mostly p), and 6% on the half of the atoms that is furthest from the defect.", "bonds_and_near_distances_that_change_most_Å_from_+2_to_+1": ["Ga3–N1 2.803 → 2.038", "N1–As1 1.888 → 2.471", "As1–F1 2.293 → 1.876", "Ga2–F1 2.177 → 2.592", "Ga5–As1 2.684 → 3.086", "Ga6–As1 2.696 → 3.089"], "columns": "atom | place at x = 0, in Å from the defect's middle | move to x = 1, in Å | moments at x = 0 and 1, in μB | Bader charges likewise", "nearest_atoms": ["As1 | 0.55 -1.00 -0.11 | -0.37 0.62 0.05 | 0.42 0.00 | 0.16 -0.19", "F1 | -0.55 1.00 0.11 | -0.25 0.22 -0.17 | 0.03 0.00 | -0.83 -0.81", "N1 | 1.44 -2.66 -0.05 | -0.24 0.04 0.16 | 0.04 0.00 | -1.61 -1.65", "Ga2 | 1.48 1.20 0.86 | 0.12 -0.04 0.04 | 0.06 0.00 | 1.66 1.53", "Ga3 | -0.96 -1.93 1.19 | 0.40 -0.23 -0.18 | 0.03 0.00 | 1.35 1.48", "Ga4 | -0.33 0.07 -2.21 | -0.01 -0.04 -0.10 | 0.04 0.00 | 1.63 1.57", "N2 | -2.07 3.00 0.13 | -0.06 0.07 0.01 | 0.00 0.00 | -1.67 -1.65", "N3 | 2.96 0.15 0.11 | 0.09 -0.03 0.00 | 0.12 0.00 | -1.63 -1.67", "Ga5 | 1.29 -2.72 -2.04 | -0.10 0.06 0.16 | 0.01 0.00 | 1.69 1.69", "Ga6 | 2.99 -1.71 0.78 | -0.15 0.00 -0.01 | 0.02 0.00 | 1.68 1.69", "N4 | -0.40 -1.83 -2.58 | -0.01 -0.03 -0.07 | 0.09 0.00 | -1.64 -1.68", "N5 | 1.21 1.03 2.73 | 0.04 0.02 0.05 | 0.02 0.00 | -1.67 -1.67"]}, "curves_in_HSE06": {"columns": "x | Q in u½Å | the cell's energy in eV above its own minimum, of As_N–F_i(+2) | of As_N–F_i(+1). Brackets mark a point that the curve leaves out, as one charge's electrons are changing their state there or before it, and a dash one that wasn't obtained.", "points": ["-0.60 | -5.15 | 2.645 | 4.958", "-0.47 | -4.03 | 1.438 | 3.507", "-0.33 | -2.86 | 0.633 | 2.384", "-0.22 | -1.86 | 0.239 | 1.703", "0.00 | 0.00 | 0.000 | 0.932", "0.14 | 1.23 | 0.068 | 0.665", "0.29 | 2.46 | 0.219 | 0.503", "0.43 | 3.68 | 0.392 | 0.386", "0.57 | 4.91 | 0.540 | 0.276", "0.71 | 6.14 | 0.648 | 0.159", "0.86 | 7.37 | 0.725 | 0.051", "1.00 | 8.59 | 0.814 | 0.000", "1.25 | 10.76 | (1.102) | 0.302", "1.34 | 11.52 | – | 0.630", "1.47 | 12.64 | – | 1.452", "1.59 | 13.64 | – | 2.667"]}, "host_crystal": {"primitive_cell_Å": ["3.1839 0.0000 0.0000", "-1.5920 2.7574 0.0000", "0.0000 0.0000 5.1846"], "supercell_matrix": [[3, -1, 1], [-2, -3, 2], [1, -2, -2]], "nearest_image_Å": 12.6, "means_over_directions_in_r²SCAN": {"optical_permittivity": 5.43, "static_permittivity": 9.95, "mean_longitudinal_optical_phonon_meV": 91}, "masses_of_one_band_and_valley_in_HSE06": {"electron": {"density_of_states": 0.2, "harmonic_mean": 0.2}, "hole": {"density_of_states": 1.4, "harmonic_mean": 0.51}}}, "notes_on_the_results": {"notes_with_values_in_HSE06_unless_they_name_another_method": ["In As_N–F_i(+2), As has left its site.", "As_N–F_i(+2) is never the lowest charge (a negative U), by at least 0.28 eV: +3 and +1 are equal at 0.78 eV from the valence band's edge.", "This As_N–F_i(+1) lies 0.23 eV above the lowest that was found at that charge, and so is metastable. The level between the two charges' lowest states is at 0.50 eV from the valence band's edge.", "In HSE06, DD-r²SCAN, HISS and r²SCAN an atom moves by over 0.6 Å, so one straight vibration describes the change only roughly."]}, "run_times": ["HSE06 relaxation and search for lower electronic states in our DFT code, 4 runs (157 atoms): 24 to 38 s each on one H100.", "HSE06 in our DFT code: both charges' relaxations, the points of both curves, and the searches for lower electronic states (157 atoms): 212 s on one H100.", "HSE06 relaxation of the perfect supercell, and band edges in the primitive cell, in our DFT code (156 atoms): 16 s on one H200.", "HSE06 electron–phonon couplings with the band edges in our DFT code (157 atoms): 156 s on one H100.", "DD-r²SCAN in our DFT code: both charges' relaxations, the points of both curves, and the searches for lower electronic states (157 atoms): 282 s on one H100.", "DD-r²SCAN relaxation of the perfect supercell, and band edges in the primitive cell, in our DFT code (156 atoms): 23 s on one H200.", "HISS in our DFT code: both charges' relaxations, the points of both curves, and the searches for lower electronic states (157 atoms): 371 s on one H100.", "HISS relaxation of the perfect supercell, and band edges in the primitive cell, in our DFT code (156 atoms): 27 s on one H200.", "r²SCAN in our DFT code: both charges' relaxations, the points of both curves, and the searches for lower electronic states (157 atoms): 977 s on 32 vCPUs (Intel Xeon 6975P-C).", "r²SCAN relaxation of the perfect supercell, and band edges in the primitive cell, in our DFT code (156 atoms): 24 s on 32 vCPUs (AMD EPYC)."]}